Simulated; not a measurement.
{"formula": "ZrNiSi3", "space_group": "Cmmm", "property": "relaxed structure and formation energy", "method": {"name": "r²SCAN", "program": "dft", "known_error": "On alloys and other crystals with few anions or none in our tests, it missed measured formation enthalpies by 0.05 eV per atom and volumes by 1.5% on average. Its competing phases and elements may have used any of our builds. Put on one zero, their energies agreed within 0.13 meV per atom in nine of ten, but about one magnetic run in fifty ended in another state."}, "notes": ["A learned potential took the relaxation's first steps, and DFT finished it. No distortion of lower symmetry was looked for, except any that an order of spins or orbitals brings, so the crystal may be unstable against one.", "The hull is built from a list of measured and predicted phases of these elements, in the same method. Most of those were relaxed by a learned potential and then loosely by DFT, which in a few left the potential's cell as it was.", "In our tests the cohesive energies of 22 transition metals missed by 0.4 eV per atom on average, and a compound carries its elements' errors in proportion.", "The states at the Fermi level are averaged over about 0.1 eV.", "A label such as Si1 counts that element's sites, in the structure's order.", "The formation energy is relative to ω-Zr (lower in r²SCAN than its usual form), ferromagnetic fcc Ni and diamond Si."], "structure": {"cell": {"a": 3.892, "b": 20.222, "c": 3.799}, "sites": [["Zr", "4i", 0, 0.1728, 0], ["Ni", "4j", 0, 0.3873, 0.5], ["Si", "4i", 0, 0.4423, 0], ["Si", "4j", 0, 0.0581, 0.5], ["Si", "4j", 0, 0.2802, 0.5]], "relaxed_in": "r²SCAN", "before_relaxation": {"source": "a calculated one from the Alexandria database", "space_group": "Cmmm", "cell": {"a": 3.913, "b": 20.35, "c": 3.817}, "sites": [["Zr", "4i", 0, 0.1731, 0], ["Ni", "4j", 0, 0.3872, 0.5], ["Si", "4i", 0, 0.4427, 0], ["Si", "4j", 0, 0.0577, 0.5], ["Si", "4j", 0, 0.28, 0.5]]}}, "values": {"formation_energy_eV_per_atom": -0.627, "energy_above_hull_meV_per_atom": 0, "cohesive_energy_eV_per_atom": 5.5, "band_gap_eV": 0.0, "states_at_fermi_level_per_eV_per_atom": 0.2, "unenhanced_sommerfeld_coefficient_mJ_per_K2_per_mol_of_atoms": 0.46, "density_g_per_cm3": 5.2, "volume_Å3_per_atom": 14.95, "magnetic_order": "none", "dimensions_of_bonding": 3, "is_polar": false, "nearest_neighbours_Å": {"Ni–Si": 2.17, "Zr–Si": 2.88}, "neighbours": {"Zr": "10 Si (6 at 2.88, 2 at 3.00 and 2 at 3.03 Å), 4 Ni at 2.98 Å and 2 Zr at 3.68 Å", "Ni": "5 Si (1 at 2.17, 2 at 2.20 and 2 at 2.24 Å) and 4 Zr at 2.98 Å", "Si1": "2 Ni at 2.20 Å, 1 Si at 2.33 Å and 2 Zr at 3.03 Å [4 more Si at 2.72 Å]", "Si2": "2 Ni at 2.24 Å, 1 Si at 2.35 Å and 2 Zr at 3.00 Å [4 more Si at 2.72 Å]", "Si3": "1 Ni at 2.17 Å, 2 Si at 2.30 Å and 6 Zr at 2.88 Å"}, "shortest_distances_of_other_pairs_Å": {"Ni–Ni": 3.8}, "lowest_mixture_of_other_formulas": [{"formula": "ZrNi2Si3", "space_group": "I4/mmm", "share_of_atoms": 0.6, "formation_energy_eV_per_atom": -0.715, "structure_is_from": "Alexandria"}, {"formula": "ZrSi2", "space_group": "Cmcm", "share_of_atoms": 0.3, "formation_energy_eV_per_atom": -0.658, "structure_is_from": "the Materials Project"}, {"formula": "Si", "share_of_atoms": 0.1}], "energy_above_that_mixture_meV_per_atom": -1}, "notes_on_the_results": {"notes": ["Another structure of this formula, one from Alexandria in space group P2/m, is level with the crystal, and has nearly the same volume.", "No lower state came from starting with parallel spins.", "Its electrons could fill whole bands, but these overlap the next by at least 1.50 eV."]}, "run_times": {"relaxation_and_ground_state": ["The learned potential PET-OMat, first guess at the structure, which DFT may not use (10 atoms): 11 s on 4 vCPUs (AMD EPYC).", "r²SCAN single point, 5 runs (10 atoms): from 8 s (243 k-points, light settings) to 22 s (243 k-points, spin-polarised, light settings) on 4 vCPUs, summing to 82 s.", "r²SCAN relaxation (10 atoms, 240 k-points, 5 steps): 20 s on 4 vCPUs (Intel Xeon 6975P-C).", "r²SCAN relaxation (10 atoms, 640 k-points, 4 steps): 3 s on one H100 GPU.", "r²SCAN single point with band energies (10 atoms, 280 k-points, bands at 280 k-points): 16 s on 4 vCPUs (AMD EPYC 9R45).", "Together these used 8.6 vCPU-minutes and 3 s of an H100."]}}